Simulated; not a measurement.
{"compound": "C12H26Br2GeN2", "formula": "C12H26Br2GeN2", "g_per_mol": 430.8, "smiles": "CC1C(C)[N](C(C)(C)C)[Ge]([Br])([Br])[N]1C(C)(C)C", "crystal": "This packing is hypothetical. The start is the measured structure of C12H26Br2N2Si (at 100 K, Li et al., 2006, doi:10.1021/om060544v; COD 4074309), with its Si replaced by Ge. A real crystal of the compound, if there is one, may pack or join in another way, which would probably make it less volatile. Some of its sites were disordered, and only one of each was kept. As it's used here, it's in P2_1/c and is made of molecules, with 4 C12H26Br2GeN2 in a primitive cell.", "method": "Plane-wave PAW DFT in VASP 6.6.1, at 520 eV, without spin–orbit coupling. rev-vdW-DF2 relaxed the crystal, with its cell and in its starting symmetry unless a mode at Γ proved clearly unstable, and the free molecule. r²SCAN-D4, r²SCAN+rVV10 and, in all but the dearest crystals, PBE0-D4 are single points on those structures. The compound is taken to stay this crystal and to evaporate whole: melting, other crystal forms, the loss of a ligand and decomposition weren't calculated, so a value doesn't show that it can be sublimed. Each molecule is in a cube that keeps it over 9 Å from its images, with a dipole correction. The crystal's k-mesh is 2×1×1 for its energies, in a primitive cell of 7.1×15.6×15.6 Å, and repeats over at least 10.5 Å for its relaxation. PBE0's exact exchange is cut off at 7 Å in both phases. No larger or smaller molecule was tried in the vapour. Its vibrations weren't calculated, so it has no vapour pressure, and the crystal's stability is untested.", "known_errors": ["In a check against measurements, rev-vdW-DF2 met our marks for enthalpies and temperatures, but missed our mark for changes between like compounds. They're mostly halides, carbonyls, cyclopentadienyls and β-diketonates, with no amide or alkoxide. Some vibrations, single points and gases' shapes were redone after its first scores.", "On 69 measured crystals the enthalpy's mean error was 13% in rev-vdW-DF2, 13% in r²SCAN-D4, 19% in r²SCAN+rVV10 and 11% in PBE0-D4, with biases of +8%, +3%, +17% and +3%. Part of that is the measurements', as two of one compound differ by 13% on average, in the 39 that have several. In rev-vdW-DF2 the change between 92 like pairs was off by 14 kJ/mol (81% of its mean size), with the right sign in 40 of the 53 changes of 10 kJ/mol or more.", "On 29, the kelvins at which a measured pressure is reached were off by 8%, 12%, 8% and 12%, in that order of methods, and the pressures by a mean 1.0, 1.6, 1.0 and 1.7 powers of ten. For the 16 metal-organics, hypothetical packings included, log10 of the calculated pressure over the measured one averaged +1.2, +1.9, +0.1 and +2.4, and 9 M(acac)3's entropies of sublimation were 12 to 20% too high, which r²SCAN+rVV10's high enthalpies offset.", "Hypothetical packings were off by 24% in 25 enthalpies and 15% in 6 temperatures, in rev-vdW-DF2. The worst temperature, ZrBr4's, was off by -44%.", "A second DFT program, our DFT code, repeated 44 early crystals' static energies on the same structures. It differed by a mean 1.5% in r²SCAN+rVV10, but was always lower in rev-vdW-DF2: by 4 to 7% for compounds with carbon, and by up to 18% for halides.", "In small crystals, 680 eV (six tested) or finer grids (five) moved the static energies by 0.6% at most. Another 3 Å on the least vacuum and the mesh's least repeat (eleven) moved them by up to 0.3%, or 2% in SbI3. A larger cell for the vibrations moved six crystals' entropies by up to 1.6%, and their lowest optical modes by up to 7%, but in 39 whose first cell had forces of over 0.04 eV/Å it moved the entropy by up to 6%, and in 17 of those a low mode by 10 to 58%. ", "For a random 30 early molecules of over 35 atoms, a longer search of the gas's shapes, from another seed, gained at most 0.6 kJ/mol (0.3% of the static energy). "], "spin": {"net_unpaired_electrons": "0", "about": "No other spin of the crystal's own molecule was calculated."}, "sublimation": [{"change": "C12H26Br2GeN2, crystal → C12H26Br2GeN2, gas", "static_energy_kJ_per_mol": {"rev-vdW-DF2": 103.1, "r²SCAN-D4": 86.9, "r²SCAN+rVV10": 102.3, "PBE0-D4": 86.3, "range": "16.8 kJ/mol, 18% of their mean size"}, "enthalpy_at_298_K_kJ_per_mol_guessed_as_2RT_less": {"rev-vdW-DF2": 98.2, "r²SCAN-D4": 81.9, "r²SCAN+rVV10": 97.3, "PBE0-D4": 81.3, "range": "16.9 kJ/mol, 19% of their mean size"}}], "parts_of_the_first_static_energy_kJ_per_mol": {"parting_the_rigid_molecules_in_rev-vdW-DF2": 106.0, "their_relaxing_in_the_gas_in_rev-vdW-DF2": -2.9, "the_D4_term_of_r²SCAN-D4": 60.9, "the_D4_term_of_PBE0-D4": 97.1}, "in_rev-vdW-DF2": {"mean_bonds_Å": {"relaxed_crystal": {"Ge–Br": 2.358, "Ge–N": 1.813}, "gas": {"Ge–Br": 2.35, "Ge–N": 1.818}}, "crystal": {"density_g_per_cm3": 1.675, "short_contacts_between_molecules_Å": {"H···H": 2.13, "Br···Br": 3.56, "Br···H": 2.9}, "space_group": "P2_1/c", "hall_symbol": "-P 2ybc", "cell_Å_and_degrees": [7.127, 15.575, 15.558, 90.0, 98.491, 90.0], "fractional_sites": "Br 0.4807 0.2766 0.6880; Br 0.9960 0.2452 0.7112; Ge 0.7539 0.2803 0.7936; N 0.7830 0.3805 0.8534; N 0.7634 0.2141 0.8900; C 0.5697 0.3744 0.9672; C 0.0568 0.2632 0.9833; C 0.8195 0.4712 0.7278; C 0.0702 0.4721 0.8590; C 0.7484 0.5370 0.8651; C 0.8119 0.0777 0.9716; C 0.4825 0.1344 0.9243; C 0.6807 0.0787 0.8149; C 0.7709 0.3616 0.9457; C 0.8398 0.2681 0.9652; C 0.8557 0.4639 0.8272; C 0.6841 0.1277 0.9005; H 0.5166 0.4394 0.9500; H 0.5666 0.3639 0.0372; H 0.4718 0.3281 0.9303; H 0.1052 0.1968 0.9968; H 0.1137 0.3034 0.0394; H 0.1178 0.2859 0.9262; H 0.9042 0.4242 0.6971; H 0.6684 0.4611 0.7029; H 0.8593 0.5359 0.7081; H 0.1023 0.4615 0.9297; H 0.1502 0.4243 0.8267; H 0.1217 0.5367 0.8452; H 0.5946 0.5309 0.8439; H 0.7954 0.5992 0.8424; H 0.7738 0.5374 0.9367; H 0.9557 0.0705 0.9546; H 0.7523 0.0130 0.9773; H 0.8224 0.1088 0.0357; H 0.4836 0.1700 0.9857; H 0.4233 0.0700 0.9328; H 0.3874 0.1681 0.8727; H 0.5855 0.1095 0.7615; H 0.6303 0.0125 0.8216; H 0.8244 0.0756 0.7972; H 0.8701 0.4045 0.9869; H 0.7792 0.2462 0.0228"}, "gas": {"C12H26Br2GeN2": {"search": "The learned potential OrbMol-v2 relaxed 24 shaken starts, with any groups turned, and no other isomer tried. DFT relaxed the shape that it has in the crystal's start, and the potential's lowest. They ended within 0.3 kJ/mol.", "dipole_D": 3.24, "structure_Å": "Br 0.660 0.947 -2.181; Br 1.789 -1.695 0.134; Ge 0.137 -0.042 -0.115; N -0.030 1.188 1.214; N -1.541 -0.708 0.100; C -2.206 2.349 0.884; C -1.881 -1.101 2.533; C 2.314 1.898 1.220; C 1.293 0.923 3.300; C 0.625 3.207 2.486; C -3.340 -2.378 -0.216; C -3.243 -0.328 -1.668; C -1.516 -2.141 -1.886; C -1.449 1.236 1.618; C -2.098 -0.153 1.349; C 1.031 1.788 2.052; C -2.405 -1.369 -0.904; H -1.723 3.323 1.034; H -3.246 2.417 1.244; H -2.223 2.144 -0.198; H -2.296 -2.097 2.327; H -2.360 -0.706 3.444; H -0.803 -1.220 2.729; H 2.681 0.910 0.905; H 2.143 2.512 0.323; H 3.108 2.368 1.819; H 0.381 0.822 3.910; H 1.625 -0.084 3.004; H 2.072 1.375 3.934; H 0.468 3.852 1.609; H 1.428 3.645 3.098; H -0.292 3.210 3.094; H -2.759 -3.153 0.307; H -3.967 -2.870 -0.975; H -4.014 -1.895 0.507; H -3.884 0.247 -0.981; H -3.899 -0.817 -2.406; H -2.586 0.377 -2.200; H -0.844 -1.470 -2.441; H -2.144 -2.663 -2.625; H -0.909 -2.889 -1.355; H -1.500 1.411 2.707; H -3.180 0.017 1.206"}}}, "run_times": ["r²SCAN single point on a molecule, to choose its spin, in VASP (43 atoms): 87 s on 16 vCPUs (Intel Xeon).", "rev-vdW-DF2 relaxation of a crystal and its cell in VASP (172 atoms): 1,022 s on 16 vCPUs (AMD EPYC).", "single points on a crystal, up to r²SCAN+rVV10, in VASP (172 atoms): 454 s on 16 vCPUs (AMD EPYC).", "single points on a crystal, up to PBE0, in VASP (172 atoms): 1,821 s on 16 vCPUs (AMD EPYC).", "rev-vdW-DF2 single point on a molecule in its crystal's shape, in VASP (43 atoms): 103 s on 16 vCPUs (AMD EPYC).", "a search of a molecule's shapes, with the learned potential OrbMol-v2 (43 atoms): 58 s on 8 vCPUs (Intel Xeon).", "rev-vdW-DF2 relaxation of a molecule in VASP, 2 runs (43 atoms): 368 to 411 s each on 16 vCPUs (AMD EPYC).", "single points on a molecule, up to r²SCAN+rVV10, in VASP (43 atoms): 411 s on 16 vCPUs (AMD EPYC).", "single points on a molecule, up to PBE0, in VASP (43 atoms): 620 s on 16 vCPUs (AMD EPYC)."]}